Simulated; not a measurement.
{"material": "amorphous SiO₂/largely crystalline HfO₂ with an oxide layer of 75% Ti and 25% Nb", "family": "dipole layers between amorphous silica and largely crystalline hafnia", "design": {"dopant": "Ti", "codopant": "Nb", "share": 25}, "added_cations_1e14_per_cm2": {"Nb": 1.81, "Ti": 5.44}, "method": "Learned potentials made this structure. NEP89 quenched the two films, and PET-MAD relaxed them, and then, with every mass set to 25 u, melted the middle of the stack at 5000 K, held it at 3200 K for 4.5 ps, cooled it to 1400 K in 9 ps and then to 100 K, and relaxed it. r²SCAN at 500 eV (PAW, Γ point, dipole correction) then relaxed it for up to 12 steps, towards 0.12 eV/Å. Atoms tagged 0 stayed where the potentials put them, and those tagged 2 moved as one body. The undoped stacks' and crystalline oxides' values were calculated beforehand in the DFT code, with the same PAW files. A threshold shift is the vacuum step of a blank, which is the same stack with a layer of HfO₂, less this stack's.", "check_against_measurements": "This method missed its check: for six elements, differences between mean shifts were 0.32 V off, where 0.25 was allowed and predicting no change gives 0.44. That supports a large change's direction, and not its size. The other quantities are unchecked. No measured shift was compared for Nb. Measured with Ti alone, in other stacks: about +0.25 V for 1 nm of its oxide (Maeng et al., Applied Physics Letters 96, 082905, 2010).", "limits": "There is no silicon channel, gate metal or fixed charge, and the layer was put at the interface by hand. The potentials have no explicit long-range electrostatics. PET-MAD's energies favour large dipoles more than r²SCAN's do, so it probably exaggerates differences between layers. The slab's free faces can set its gap. The melt's height is fixed by an assumed volume for each oxide, which the added thickness mostly repeats.", "note": "This is one small glass. Its step scatters from glass to glass by 0.6 to 1.2 V, depending on the layer, so only the mean of many is a prediction. A state's shares are as the DFT code divides it among the atoms, and another division would give other shares.", "zero_of_the_shifts": "The blank only adds HfO₂ to HfO₂, which should shift nothing, yet its vacuum step lies 0.26 ± 0.05 V from that of the stack with no layer, for an unknown cause. So the zero of these shifts is unsure by about that much, and those from the blank were mostly more negative than the measured ones. This layer's mean shift is negative from the blank and positive from the stack with no layer, so the calculation doesn't show which way it moves a threshold.", "threshold_shift_of_all_cells_V": {"mean": -0.107, "standard_error": 0.066, "cells": 125, "mean_from_the_stack_with_no_layer": 0.155}, "r2SCAN": {"vacuum_step_hafnia_less_silica_eV": -2.699, "slab_gap_eV": 3.042, "highest_filled_state_shares": {"Si": 0.01, "O": 0.95, "Hf": 0.01, "Ti": 0.02, "Nb": 0.01}, "lowest_empty_state_shares": {"Si": 0.0, "O": 0.21, "Hf": 0.05, "Ti": 0.74, "Nb": 0.0}, "threshold_shift_V": 1.094, "largest_force_left_eV_per_angstrom": 0.11, "dopants": {"Nb": {"effective_coordination_number": 4.47, "oxygen_bond_angstrom": 1.893, "share_of_its_oxygens_on_Si": 0.11, "share_of_its_oxygens_on_Hf": 0.33}, "Ti": {"effective_coordination_number": 4.29, "oxygen_bond_angstrom": 1.859, "share_of_its_oxygens_on_Si": 0.42, "share_of_its_oxygens_on_Hf": 0.29}}, "Si_O_Si_bridges": 41, "oxygens_on_one_Si": 14, "O_O_bonds": 0}, "structure_from_the_learned_potentials": {"cell_angstrom": [10.5, 10.5, 30.0], "elements": "Si Si O O Si O O Si O Si Si Si O O O O Si Si O O O O Si O O O O O Si O Si O O O O O Si O Si O Si O O O O O O O O O Si O Si Si Si Si O Si O O O O O Si Si O O O O O O Si O Hf O Hf O O O O O O O O O Hf O Hf Hf O O O O O O Hf Hf O Hf Hf O O O O O O Hf Hf O Hf Hf Hf O O Hf O Hf O O Hf O Hf O O Hf Hf O Hf O O O O O O Hf O O O O Hf O Hf O O O O O Ti Ti O O Ti O O O O Nb Ti Ti O O O O O Nb Ti O O O", "tags": "0110000100011010001011010101101001010110101110000001011100011110110101012221211111212112122112121111211222211121222122222222121122211122112211111111111111111111111111111", "positions_angstrom": [[4.136, 7.156, 6.691], [7.003, 9.92, 12.268], [5.764, 1.894, 13.027], [8.192, 3.64, 9.01], [0.783, 10.255, 6.343], [3.46, 0.611, 9.376], [5.888, 6.121, 8.91], [4.492, 6.234, 12.016], [10.328, 5.417, 8.288], [1.398, 2.364, 6.837], [1.23, 7.497, 6.262], [7.795, 7.621, 16.062], [8.025, 0.711, 12.53], [1.045, 3.868, 6.413], [2.519, 2.864, 10.376], [9.166, 0.664, 9.208], [3.33, 0.616, 7.768], [4.938, 7.411, 9.307], [5.928, 6.018, 12.786], [4.761, 0.127, 7.229], [4.658, 2.057, 15.69], [6.357, 7.316, 15.392], [5.347, 4.935, 7.888], [3.444, 0.894, 11.917], [4.253, 4.158, 8.797], [8.673, 8.684, 15.214], [7.31, 9.97, 7.444], [1.062, 6.175, 10.337], [9.433, 8.284, 11.5], [4.71, 5.647, 6.572], [8.718, 3.626, 10.505], [0.608, 2.029, 8.218], [0.932, 1.259, 5.708], [1.08, 0.659, 10.466], [3.703, 7.352, 8.25], [3.96, 4.866, 11.339], [5.804, 9.42, 7.513], [5.04, 2.512, 10.62], [7.377, 2.197, 12.716], [8.168, 1.87, 7.063], [10.474, 1.502, 9.628], [9.794, 10.191, 6.94], [2.977, 3.384, 14.167], [5.912, 0.038, 11.191], [1.406, 5.638, 15.13], [0.265, 6.257, 5.819], [1.03, 7.616, 7.892], [5.348, 8.243, 6.445], [2.071, 10.156, 7.362], [5.714, 8.797, 9.016], [7.937, 3.423, 7.436], [10.021, 2.677, 10.611], [8.584, 0.428, 7.687], [2.576, 1.243, 10.579], [3.941, 3.658, 10.29], [0.065, 5.696, 11.556], [6.418, 3.913, 7.259], [10.377, 4.962, 6.726], [2.784, 7.264, 5.835], [4.504, 7.361, 10.85], [9.949, 6.975, 12.337], [9.195, 5.078, 10.94], [8.124, 3.095, 13.808], [0.256, 6.779, 9.057], [5.013, 1.289, 11.674], [6.195, 9.662, 13.632], [2.973, 2.084, 7.138], [9.771, 7.888, 9.889], [0.846, 8.879, 5.492], [0.072, 3.124, 14.758], [8.918, 4.305, 6.481], [4.006, 3.482, 15.424], [3.619, 0.251, 24.444], [10.239, 7.249, 22.98], [6.105, 2.0, 22.68], [8.556, 5.493, 20.424], [6.102, 5.499, 22.687], [7.546, 10.44, 20.036], [2.058, 9.828, 17.721], [7.432, 3.75, 20.69], [10.04, 0.61, 15.104], [3.177, 4.131, 16.696], [0.854, 8.998, 22.688], [7.497, 3.056, 11.37], [0.851, 5.5, 22.693], [5.554, 0.353, 15.194], [9.871, 5.708, 18.93], [2.326, 2.0, 24.072], [5.912, 0.426, 18.854], [8.867, 3.748, 24.449], [8.828, 2.005, 22.484], [4.995, 8.904, 18.966], [10.282, 8.937, 18.999], [3.581, 2.006, 22.488], [9.978, 0.256, 20.837], [10.238, 3.749, 22.977], [3.344, 2.011, 20.353], [0.374, 4.357, 17.216], [0.813, 3.667, 19.124], [8.605, 1.933, 20.294], [6.104, 8.998, 22.685], [9.985, 7.186, 20.891], [9.958, 3.741, 20.733], [3.579, 8.997, 22.491], [3.617, 3.749, 24.446], [8.825, 5.498, 22.492], [2.325, 5.498, 24.077], [3.6, 9.005, 20.422], [5.945, 10.373, 17.044], [8.846, 8.948, 20.412], [2.324, 8.998, 24.075], [0.834, 0.294, 19.031], [8.867, 0.252, 24.439], [8.866, 7.249, 24.45], [7.574, 8.998, 24.073], [8.453, 3.352, 16.735], [10.242, 0.25, 22.972], [6.426, 3.748, 24.498], [3.576, 5.498, 22.49], [7.576, 2.0, 24.069], [3.616, 7.248, 24.445], [4.992, 0.25, 22.974], [6.428, 0.251, 24.498], [1.176, 3.748, 24.504], [3.4, 5.529, 20.34], [7.574, 5.498, 24.075], [7.411, 5.237, 18.584], [6.038, 3.731, 19.223], [1.179, 0.25, 24.498], [1.176, 7.251, 24.508], [6.426, 7.25, 24.501], [2.25, 0.104, 20.432], [4.759, 0.305, 20.792], [1.963, 5.452, 18.857], [4.988, 3.749, 22.973], [8.828, 8.995, 22.49], [2.256, 3.769, 20.634], [4.71, 7.2, 20.86], [0.854, 2.001, 22.685], [4.988, 7.247, 22.974], [4.701, 2.116, 18.866], [6.086, 7.178, 18.901], [7.46, 7.316, 20.347], [1.964, 2.037, 18.817], [7.433, 7.943, 17.635], [0.884, 4.67, 12.438], [3.676, 6.675, 13.366], [1.335, 4.154, 14.096], [0.705, 7.161, 19.073], [7.192, 2.082, 18.825], [8.718, 6.251, 16.096], [9.109, 4.965, 17.237], [9.989, 1.909, 18.84], [7.44, 1.111, 15.338], [1.074, 7.312, 17.365], [4.858, 5.51, 18.881], [2.498, 8.737, 16.209], [5.178, 6.293, 14.452], [2.103, 5.629, 16.763], [2.235, 7.52, 20.144], [7.842, 8.69, 11.598], [3.409, 7.029, 16.374], [1.116, 8.805, 14.965], [10.12, 9.429, 12.463], [8.915, 2.205, 15.297], [10.056, 9.502, 14.327], [4.739, 3.794, 20.825], [3.792, 9.697, 15.389], [5.136, 4.635, 15.14]]}, "structure_after_r2SCAN": {"cell_angstrom": [10.5, 10.5, 30.0], "elements": "Si Si O O Si O O Si O Si Si Si O O O O Si Si O O O O Si O O O O O Si O Si O O O O O Si O Si O Si O O O O O O O O O Si O Si Si Si Si O Si O O O O O Si Si O O O O O O Si O Hf O Hf O O O O O O O O O Hf O Hf Hf O O O O O O Hf Hf O Hf Hf O O O O O O Hf Hf O Hf Hf Hf O O Hf O Hf O O Hf O Hf O O Hf Hf O Hf O O O O O O Hf O O O O Hf O Hf O O O O O Ti Ti O O Ti O O O O Nb Ti Ti O O O O O Nb Ti O O O", "tags": "0110000100011010001011010101101001010110101110000001011100011110110101012221211111212112122112121111211222211121222122222222121122211122112211111111111111111111111111111", "positions_angstrom": [[4.136, 7.156, 6.691], [7.171, 9.9, 12.253], [5.917, 1.877, 12.999], [8.192, 3.64, 9.01], [0.783, 10.255, 6.343], [3.46, 0.611, 9.376], [5.888, 6.121, 8.91], [4.688, 6.146, 11.99], [10.328, 5.417, 8.288], [1.398, 2.364, 6.837], [1.23, 7.497, 6.262], [8.381, 7.072, 16.028], [8.166, 0.71, 12.439], [1.045, 3.868, 6.413], [2.576, 2.845, 10.426], [9.166, 0.664, 9.208], [3.33, 0.616, 7.768], [4.938, 7.411, 9.307], [6.196, 5.827, 12.577], [4.761, 0.127, 7.229], [5.005, 1.659, 15.602], [6.999, 6.772, 15.257], [5.347, 4.935, 7.888], [3.528, 0.87, 11.917], [4.253, 4.158, 8.797], [9.222, 8.225, 15.271], [7.31, 9.97, 7.444], [1.135, 6.172, 10.304], [9.567, 8.236, 11.521], [4.71, 5.647, 6.572], [8.781, 3.643, 10.486], [0.608, 2.029, 8.218], [0.932, 1.259, 5.708], [1.109, 0.655, 10.479], [3.703, 7.352, 8.25], [4.041, 4.809, 11.36], [5.804, 9.42, 7.513], [5.116, 2.468, 10.603], [7.521, 2.185, 12.719], [8.168, 1.87, 7.063], [10.496, 1.479, 9.622], [9.794, 10.191, 6.94], [3.304, 3.085, 14.09], [5.976, -0.035, 11.268], [1.839, 5.245, 15.207], [0.265, 6.257, 5.819], [1.03, 7.616, 7.892], [5.348, 8.243, 6.445], [2.071, 10.156, 7.362], [5.714, 8.797, 9.016], [7.937, 3.423, 7.436], [10.058, 2.664, 10.6], [8.584, 0.428, 7.687], [2.617, 1.22, 10.605], [4.007, 3.617, 10.289], [0.205, 5.655, 11.552], [6.418, 3.913, 7.259], [10.377, 4.962, 6.726], [2.784, 7.264, 5.835], [4.572, 7.319, 10.876], [10.08, 6.922, 12.361], [9.325, 5.071, 10.927], [8.357, 2.904, 13.888], [0.256, 6.779, 9.057], [5.107, 1.264, 11.693], [6.524, 9.509, 13.669], [2.973, 2.084, 7.138], [9.834, 7.88, 9.911], [0.846, 8.879, 5.492], [0.428, 2.847, 14.617], [8.918, 4.305, 6.481], [4.423, 3.11, 15.272], [4.446, -0.267, 24.612], [11.066, 6.731, 23.148], [6.932, 1.481, 22.848], [9.374, 4.986, 20.584], [6.93, 4.98, 22.855], [8.385, 9.905, 20.142], [2.601, 9.4, 17.673], [8.251, 3.246, 20.863], [10.416, 0.285, 15.048], [3.75, 3.721, 16.65], [1.681, 8.479, 22.856], [7.6, 3.142, 11.443], [1.678, 4.982, 22.861], [5.984, -0.019, 15.349], [10.619, 5.229, 19.051], [3.153, 1.482, 24.24], [6.694, -0.084, 19.015], [9.694, 3.23, 24.617], [9.655, 1.486, 22.652], [5.813, 8.398, 19.146], [11.092, 8.423, 19.209], [4.408, 1.488, 22.656], [10.798, -0.236, 21.016], [11.066, 3.231, 23.145], [4.141, 1.502, 20.507], [1.047, 3.838, 17.343], [1.598, 3.164, 19.236], [9.416, 1.412, 20.452], [6.931, 8.48, 22.853], [10.82, 6.651, 21.063], [10.786, 3.252, 20.879], [4.406, 8.479, 22.659], [4.444, 3.23, 24.614], [9.652, 4.98, 22.66], [3.152, 4.98, 24.245], [4.434, 8.475, 20.6], [6.526, 10.005, 17.181], [9.67, 8.445, 20.596], [3.152, 8.479, 24.243], [1.618, -0.204, 19.142], [9.694, -0.266, 24.607], [9.693, 6.731, 24.618], [8.401, 8.479, 24.241], [9.07, 2.913, 16.81], [11.069, -0.269, 23.14], [7.253, 3.23, 24.666], [4.403, 4.98, 22.658], [8.403, 1.482, 24.237], [4.443, 6.73, 24.613], [5.819, -0.268, 23.142], [7.256, -0.267, 24.666], [2.003, 3.229, 24.672], [4.173, 5.032, 20.47], [8.401, 4.98, 24.243], [8.188, 4.727, 18.752], [6.84, 3.212, 19.407], [2.006, -0.268, 24.666], [2.003, 6.733, 24.676], [7.253, 6.731, 24.669], [3.09, -0.452, 20.489], [5.58, -0.206, 20.968], [2.712, 4.963, 18.973], [5.815, 3.23, 23.141], [9.655, 8.477, 22.658], [3.068, 3.277, 20.758], [5.537, 6.667, 21.031], [1.681, 1.483, 22.853], [5.816, 6.729, 23.142], [5.486, 1.612, 19.034], [6.861, 6.644, 19.044], [8.308, 6.83, 20.428], [2.754, 1.541, 18.987], [7.954, 7.367, 17.588], [1.057, 4.668, 12.458], [4.069, 6.509, 13.461], [1.675, 3.916, 13.986], [1.477, 6.626, 19.231], [7.98, 1.567, 19.021], [9.351, 5.733, 16.149], [9.783, 4.483, 17.339], [10.765, 1.41, 18.99], [7.828, 0.826, 15.363], [1.698, 6.839, 17.499], [5.621, 4.982, 19.027], [2.975, 8.264, 16.182], [5.657, 5.939, 14.324], [2.668, 5.174, 16.778], [3.071, 7.001, 20.271], [8.002, 8.677, 11.584], [3.925, 6.575, 16.36], [1.604, 8.458, 14.931], [10.33, 9.334, 12.491], [9.303, 1.889, 15.21], [10.498, 9.155, 14.331], [5.555, 3.272, 21.003], [4.332, 9.2, 15.474], [5.556, 4.233, 14.898]]}, "run_times": ["melt and quench of 2 cells with the learned potential PET-MAD, 64 runs (169 atoms): 2,472 to 5,498 s each on 4 vCPUs (AMD EPYC, Intel Xeon).", "r²SCAN relaxation, 127 runs (169 atoms): 113 to 826 s each on 16 vCPUs (AMD EPYC, Intel Xeon).", "HSE06 single point, 4 runs (169 atoms): 507 to 950 s each on 16 vCPUs (AMD EPYC, Intel Xeon)."]}